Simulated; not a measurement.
{"material": "amorphous SiO₂/largely crystalline HfO₂ with an oxide layer of 50% Al and 50% Zr", "family": "dipole layers between amorphous silica and largely crystalline hafnia", "design": {"dopant": "Al", "codopant": "Zr", "share": 50}, "added_cations_1e14_per_cm2": {"Al": 3.63, "Zr": 3.63}, "method": "Learned potentials made this structure. NEP89 quenched the two films, and PET-MAD relaxed them, and then, with every mass set to 25 u, melted the middle of the stack at 5000 K, held it at 3200 K for 4.5 ps, cooled it to 1400 K in 9 ps and then to 100 K, and relaxed it. r²SCAN at 500 eV (PAW, Γ point, dipole correction) then relaxed it for up to 12 steps, towards 0.12 eV/Å. Atoms tagged 0 stayed where the potentials put them, and those tagged 2 moved as one body. The undoped stacks' and crystalline oxides' values were calculated beforehand in the DFT code, with the same PAW files. A threshold shift is the vacuum step of a blank, which is the same stack with a layer of HfO₂, less this stack's.", "check_against_measurements": "This method missed its check: for six elements, differences between mean shifts were 0.32 V off, where 0.25 was allowed and predicting no change gives 0.44. That supports a large change's direction, and not its size. The other quantities are unchecked. Measured with Al alone, in other stacks: +40 mV for each 10¹⁴/cm² (Suarez-Segovia et al., IEEE Electron Device Letters), and +0.12 V for 0.56 nm of its oxide (Zheng et al., IEEE Transactions on Electron Devices, 2022). No measured shift was compared for Zr.", "limits": "There is no silicon channel, gate metal or fixed charge, and the layer was put at the interface by hand. The potentials have no explicit long-range electrostatics. PET-MAD's energies favour large dipoles more than r²SCAN's do, so it probably exaggerates differences between layers. The slab's free faces can set its gap. The melt's height is fixed by an assumed volume for each oxide, which the added thickness mostly repeats.", "note": "This is one small glass. Its step scatters from glass to glass by 0.6 to 1.2 V, depending on the layer, so only the mean of many is a prediction. A state's shares are as the DFT code divides it among the atoms, and another division would give other shares.", "zero_of_the_shifts": "The blank only adds HfO₂ to HfO₂, which should shift nothing, yet its vacuum step lies 0.26 ± 0.05 V from that of the stack with no layer, for an unknown cause. So the zero of these shifts is unsure by about that much, and those from the blank were mostly more negative than the measured ones.", "threshold_shift_of_all_cells_V": {"mean": 0.092, "standard_error": 0.076, "cells": 128, "mean_from_the_stack_with_no_layer": 0.357}, "r2SCAN": {"vacuum_step_hafnia_less_silica_eV": -2.361, "slab_gap_eV": 3.889, "highest_filled_state_shares": {"O": 0.95, "Si": 0.03, "Hf": 0.0, "Zr": 0.01, "Al": 0.01}, "lowest_empty_state_shares": {"O": 0.4, "Si": 0.0, "Hf": 0.59, "Zr": 0.0, "Al": 0.01}, "threshold_shift_V": 0.721, "largest_force_left_eV_per_angstrom": 0.105, "dopants": {"Al": {"effective_coordination_number": 4.36, "oxygen_bond_angstrom": 1.818, "share_of_its_oxygens_on_Si": 0.18, "share_of_its_oxygens_on_Hf": 0.71}, "Zr": {"effective_coordination_number": 4.22, "oxygen_bond_angstrom": 2.023, "share_of_its_oxygens_on_Si": 0.29, "share_of_its_oxygens_on_Hf": 0.47}}, "Si_O_Si_bridges": 44, "oxygens_on_one_Si": 8, "O_O_bonds": 0}, "HSE06_on_that_structure": {"vacuum_step_hafnia_less_silica_eV": -2.514, "slab_gap_eV": 4.98}, "structure_from_the_learned_potentials": {"cell_angstrom": [10.5, 10.5, 29.0], "elements": "O O Si O Si O Si O O O O Si O Si O O Si O O O O O O Si O O O O Si O O O Si Si Si O O Si O O Si O Si O O Si Si O O Si O Si Si O Si Si O O O O O O O O O O O Si O O Si Si O O Hf Hf O O O Hf Hf O O O O Hf Hf O Hf O Hf Hf O O O O O O O Hf Hf O O O O O O O O O Hf Hf O O O Hf Hf O O Hf O Hf O O O O Hf O Hf Hf O Hf Hf O O O O O Hf O Hf O O O O O Zr Al O O Zr Al Al Zr O O Al O O O O O O Zr O O", "tags": "0000110011101101010100000011000010000101101100111010111101000110010010101112212211121221222121112122111121111221121212222122211122211222121212211111111111111111111111", "positions_angstrom": [[2.664, 7.051, 7.574], [5.564, 3.476, 8.045], [6.219, 0.589, 7.075], [2.446, 10.055, 8.985], [4.155, 3.79, 12.033], [6.391, 9.39, 10.017], [6.163, 3.412, 6.544], [1.375, 8.033, 5.541], [8.972, 9.845, 12.546], [6.88, 6.796, 10.169], [0.312, 7.28, 12.327], [8.824, 4.387, 7.362], [4.425, 5.222, 12.632], [5.356, 1.165, 12.27], [7.292, 1.156, 8.187], [1.0, 5.258, 10.915], [5.41, 6.345, 6.051], [4.32, 7.348, 9.771], [6.736, 7.254, 5.742], [10.493, 9.604, 10.193], [0.376, 8.959, 7.792], [8.032, 5.595, 8.042], [9.531, 3.603, 8.603], [0.558, 3.048, 8.625], [3.46, 4.846, 8.623], [6.916, 9.828, 6.34], [3.892, 0.466, 12.499], [5.952, 1.249, 10.735], [0.179, 8.973, 6.194], [4.008, 6.889, 5.357], [3.392, 2.081, 8.645], [5.607, 4.732, 5.727], [1.112, 3.746, 11.464], [7.649, 8.38, 6.532], [3.836, 6.4, 8.5], [9.908, 4.815, 6.222], [5.872, 1.86, 6.078], [9.804, 0.026, 11.293], [5.21, 6.528, 7.649], [1.466, 7.639, 9.907], [10.108, 2.818, 13.925], [7.77, 8.082, 8.143], [5.72, 7.904, 10.52], [9.492, 6.772, 9.942], [9.162, 8.438, 5.895], [3.307, 0.58, 8.023], [8.086, 6.814, 9.112], [1.601, 9.32, 14.248], [10.336, 3.38, 12.41], [0.934, 4.253, 6.116], [2.53, 3.388, 12.209], [4.21, 3.451, 8.909], [7.046, 0.437, 9.814], [6.576, 0.503, 13.162], [1.148, 9.077, 9.198], [8.062, 0.109, 13.626], [0.987, 2.714, 5.495], [4.524, 3.588, 10.478], [1.383, 4.032, 7.646], [1.86, 5.415, 5.483], [4.829, 0.07, 7.771], [1.075, 2.844, 10.117], [8.537, 0.703, 10.473], [2.594, 0.757, 6.568], [7.766, 3.491, 6.563], [8.876, 1.55, 14.173], [0.278, 0.039, 5.687], [2.464, 6.873, 5.953], [5.469, 7.827, 12.108], [0.528, 1.597, 7.876], [0.396, 6.764, 10.791], [1.073, 1.298, 6.346], [1.866, 5.698, 14.627], [10.34, 10.305, 16.291], [8.829, 5.486, 19.542], [2.465, 8.815, 23.222], [0.995, 8.818, 21.829], [4.625, 0.224, 19.954], [8.966, 8.826, 21.622], [2.467, 1.813, 23.222], [8.935, 8.954, 19.439], [7.465, 7.188, 16.608], [7.687, 7.292, 19.501], [1.32, 0.066, 23.643], [0.588, 0.701, 12.047], [2.466, 5.311, 23.22], [10.383, 3.564, 22.107], [2.122, 5.114, 17.734], [7.72, 5.317, 23.207], [3.764, 7.064, 23.592], [5.129, 7.066, 22.117], [6.184, 0.311, 18.351], [3.763, 0.064, 23.597], [2.379, 3.291, 19.587], [7.078, 5.996, 13.709], [2.447, 7.065, 19.412], [8.966, 1.816, 21.625], [10.098, 0.088, 19.948], [0.998, 5.314, 21.824], [5.127, 0.065, 22.119], [3.52, 5.216, 19.448], [7.496, 10.437, 19.869], [1.701, 7.732, 16.404], [5.352, 8.832, 18.177], [3.712, 8.819, 21.636], [4.733, 5.423, 17.768], [10.21, 7.083, 19.978], [4.839, 3.597, 19.948], [6.736, 1.489, 16.697], [6.241, 8.816, 21.823], [5.13, 3.564, 22.116], [0.829, 3.467, 18.254], [9.905, 3.531, 19.95], [6.244, 1.814, 21.83], [7.121, 4.955, 18.689], [10.385, 7.066, 22.105], [0.902, 6.907, 18.099], [9.016, 7.069, 23.575], [6.573, 0.063, 23.641], [7.718, 8.817, 23.208], [8.969, 5.317, 21.622], [3.751, 8.77, 19.474], [1.319, 3.566, 23.643], [9.015, 0.068, 23.585], [3.716, 1.812, 21.636], [1.737, 2.157, 17.19], [8.703, 1.0, 16.312], [8.07, 9.797, 15.033], [7.721, 1.814, 23.212], [10.381, 0.068, 22.109], [3.764, 3.561, 23.592], [1.717, 9.81, 16.4], [8.771, 1.672, 19.606], [6.244, 5.317, 21.822], [6.574, 3.569, 23.638], [1.322, 7.063, 23.638], [4.896, 6.933, 19.94], [9.014, 3.567, 23.578], [6.233, 6.858, 18.177], [3.715, 5.311, 21.636], [5.993, 3.459, 17.584], [0.997, 1.816, 21.827], [6.575, 7.067, 23.636], [6.956, 2.239, 19.019], [9.509, 4.013, 14.816], [3.05, 0.599, 15.503], [8.145, 5.56, 15.182], [5.431, 6.503, 13.282], [8.038, 9.879, 17.559], [4.427, 1.768, 18.007], [0.868, 7.36, 14.24], [8.732, 8.507, 16.292], [3.834, 2.073, 19.755], [3.446, 5.385, 15.786], [0.967, 2.076, 14.381], [5.074, 2.681, 12.801], [3.346, 1.998, 16.547], [2.43, 9.597, 18.278], [4.653, 6.592, 14.935], [10.111, 5.272, 17.988], [4.158, 3.483, 16.048], [9.59, 7.288, 15.166], [6.994, 4.275, 16.162], [2.091, 0.638, 13.417], [9.556, 2.149, 17.766], [9.847, 8.187, 17.749]]}, "structure_after_r2SCAN": {"cell_angstrom": [10.5, 10.5, 29.0], "elements": "O O Si O Si O Si O O O O Si O Si O O Si O O O O O O Si O O O O Si O O O Si Si Si O O Si O O Si O Si O O Si Si O O Si O Si Si O Si Si O O O O O O O O O O O Si O O Si Si O O Hf Hf O O O Hf Hf O O O O Hf Hf O Hf O Hf Hf O O O O O O O Hf Hf O O O O O O O O O Hf Hf O O O Hf Hf O O Hf O Hf O O O O Hf O Hf Hf O Hf Hf O O O O O Hf O Hf O O O O O Zr Al O O Zr Al Al Zr O O Al O O O O O O Zr O O", "tags": "0000110011101101010100000011000010000101101100111010111101000110010010101112212211121221222121112122111121111221121212222122211122211222121212211111111111111111111111", "positions_angstrom": [[2.664, 7.051, 7.574], [5.564, 3.476, 8.045], [6.219, 0.589, 7.075], [2.446, 10.055, 8.985], [4.096, 3.895, 12.041], [6.378, 9.471, 9.97], [6.163, 3.412, 6.544], [1.375, 8.033, 5.541], [8.978, 9.973, 12.476], [6.881, 6.866, 10.179], [0.18, 7.452, 12.2], [8.824, 4.387, 7.362], [4.309, 5.335, 12.669], [5.271, 1.312, 12.085], [7.292, 1.156, 8.187], [1.102, 5.402, 10.894], [5.41, 6.345, 6.051], [4.316, 7.38, 9.74], [6.736, 7.254, 5.742], [10.45, 9.687, 10.144], [0.376, 8.959, 7.792], [8.032, 5.595, 8.042], [9.531, 3.603, 8.603], [0.558, 3.048, 8.625], [3.46, 4.846, 8.623], [6.916, 9.828, 6.34], [3.8, 0.644, 12.238], [5.872, 1.392, 10.56], [0.179, 8.973, 6.194], [4.008, 6.889, 5.357], [3.392, 2.081, 8.645], [5.607, 4.732, 5.727], [1.085, 3.89, 11.412], [7.649, 8.38, 6.532], [3.836, 6.4, 8.5], [9.908, 4.815, 6.222], [5.872, 1.86, 6.078], [9.76, 0.157, 11.192], [5.21, 6.528, 7.649], [1.473, 7.726, 9.897], [9.946, 3.047, 13.739], [7.77, 8.082, 8.143], [5.706, 7.986, 10.453], [9.503, 6.767, 9.873], [9.162, 8.438, 5.895], [3.307, 0.58, 8.023], [8.072, 6.816, 9.1], [1.451, 9.734, 14.022], [10.218, 3.656, 12.259], [0.934, 4.253, 6.116], [2.462, 3.453, 12.235], [4.21, 3.451, 8.909], [7.002, 0.513, 9.761], [6.489, 0.598, 12.91], [1.126, 9.137, 9.185], [7.973, 0.315, 13.403], [0.987, 2.714, 5.495], [4.45, 3.66, 10.493], [1.383, 4.032, 7.646], [1.86, 5.415, 5.483], [4.829, 0.07, 7.771], [1.117, 2.948, 10.104], [8.465, 0.821, 10.445], [2.594, 0.757, 6.568], [7.766, 3.491, 6.563], [8.703, 1.805, 13.88], [0.278, 0.039, 5.687], [2.464, 6.873, 5.953], [5.392, 7.995, 12.024], [0.528, 1.597, 7.876], [0.385, 6.848, 10.723], [1.073, 1.298, 6.346], [1.661, 6.114, 14.439], [10.129, 10.79, 16.056], [8.558, 5.994, 19.222], [2.162, 9.338, 22.908], [0.692, 9.341, 21.514], [4.357, 0.721, 19.662], [8.663, 9.349, 21.307], [2.164, 2.336, 22.907], [8.664, 9.461, 19.134], [7.251, 7.569, 16.355], [7.418, 7.806, 19.185], [1.017, 0.59, 23.329], [0.493, 0.969, 11.854], [2.164, 5.834, 22.905], [10.08, 4.088, 21.792], [1.851, 5.601, 17.454], [7.417, 5.84, 22.892], [3.462, 7.587, 23.278], [4.826, 7.589, 21.802], [5.924, 0.775, 18.054], [3.46, 0.588, 23.283], [2.088, 3.777, 19.279], [6.977, 6.194, 13.556], [2.178, 7.578, 19.1], [8.663, 2.339, 21.31], [9.827, 0.597, 19.65], [0.695, 5.837, 21.509], [4.824, 0.588, 21.805], [3.234, 5.729, 19.147], [7.231, 10.949, 19.576], [1.485, 8.237, 16.168], [5.079, 9.315, 17.862], [3.409, 9.342, 21.322], [4.464, 5.904, 17.487], [9.947, 7.569, 19.671], [4.551, 4.103, 19.634], [6.492, 1.914, 16.43], [5.939, 9.34, 21.509], [4.828, 4.088, 21.802], [0.558, 3.938, 17.919], [9.632, 4.053, 19.634], [5.941, 2.337, 21.515], [6.818, 5.461, 18.469], [10.082, 7.589, 21.791], [0.639, 7.384, 17.794], [8.714, 7.592, 23.26], [6.271, 0.587, 23.327], [7.416, 9.34, 22.894], [8.667, 5.841, 21.307], [3.486, 9.278, 19.168], [1.016, 4.089, 23.329], [8.712, 0.592, 23.27], [3.413, 2.336, 21.321], [1.517, 2.656, 16.867], [8.461, 1.416, 16.041], [7.885, 10.11, 14.846], [7.418, 2.338, 22.898], [10.078, 0.592, 21.795], [3.461, 4.084, 23.278], [1.498, 10.324, 16.119], [8.501, 2.176, 19.301], [5.941, 5.84, 21.508], [6.272, 4.092, 23.323], [1.019, 7.586, 23.323], [4.614, 7.437, 19.638], [8.711, 4.09, 23.263], [5.967, 7.347, 17.872], [3.413, 5.835, 21.322], [5.728, 3.934, 17.356], [0.695, 2.34, 21.513], [6.273, 7.591, 23.322], [6.683, 2.727, 18.742], [9.328, 4.181, 14.704], [2.921, 1.04, 15.241], [8.068, 5.862, 15.024], [5.324, 6.695, 13.182], [7.788, 10.325, 17.307], [4.164, 2.251, 17.734], [0.69, 7.79, 14.069], [8.483, 8.873, 16.044], [3.54, 2.581, 19.449], [3.265, 5.803, 15.53], [0.794, 2.314, 14.196], [5.034, 2.782, 12.77], [3.132, 2.461, 16.252], [2.188, 10.138, 18.001], [4.535, 7.0, 14.77], [9.811, 5.758, 17.633], [3.98, 3.921, 15.775], [9.408, 7.651, 14.973], [6.831, 4.69, 15.995], [2.025, 0.999, 13.161], [9.309, 2.602, 17.48], [9.594, 8.66, 17.47]]}, "run_times": ["melt and quench of 2 cells with the learned potential PET-MAD, 64 runs (166 atoms): 2,160 to 4,729 s each on 4 vCPUs (Intel Xeon).", "r²SCAN relaxation, 128 runs (166 atoms): 83 to 837 s each on 16 vCPUs (AMD EPYC, Intel Xeon).", "HSE06 single point, 4 runs (166 atoms): 379 to 714 s each on 16 vCPUs (AMD EPYC, Intel Xeon)."]}